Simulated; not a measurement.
{"formula": "Ba2Sc2O5", "space_group": "P4/mmm", "property": "Seebeck coefficient against doping and temperature", "of": {"carriers": "electrons"}, "method": {"name": "Boltzmann equation at a constant relaxation time, on HSE06's bands with spin–orbit coupling, as our own script fitted them to its levels and r²SCAN's", "program": "The DFT code and BoltzTraP2 26.3.1", "known_error": "In our only tests with gaps over 1 eV in r²SCAN, on three oxides and TiCoSb, whose gaps reach 2.2 eV, it fell short of all 14 measured coefficients, typically by a third."}, "notes": ["BoltzTraP2 interpolated the bands from 71 k-points that symmetry leaves distinct, and misses further points near the edges by about 2 meV.", "Each mass is that of one parabolic band with as many electrons and the same conductivity or Seebeck coefficient.", "The values without an axis are for grains of all orientations side by side.", "While one sign of carrier conducts, the coefficient depends on how the relaxation time changes with energy, and not on its length. The second set of values has scattering in proportion to the density of states, which in doped crystals missed measurements by more, nearly always falling short, and sometimes had the wrong sign.", "The highest power factor is sought among the dopings of 10¹⁷ to 10²¹ per cm³ that give the coefficient the carriers' own sign, and leave the Fermi level within 0.5 eV of the gap.", "Doping only moves the Fermi level in the static crystal's bands, which is crude at 10²¹ per cm³. Phonon drag and polarons are left out, and whether the crystal can be so doped or so heated isn't calculated.", "The remaining notes are on the crystal's structure and ground state.", "The gap in r²SCAN is typically 20 to 30% too narrow, by our tests."], "caution": "The crystal's structure or ground state is in some doubt; see the notes after the results.", "structure": {"cell": {"a": 4.143, "c": 8.227}, "sites": [["Ba", "1a", 0, 0, 0], ["Ba", "1b", 0, 0, 0.5], ["Sc", "2h", 0.5, 0.5, 0.2389], ["O", "1c", 0.5, 0.5, 0], ["O", "4i", 0, 0.5, 0.2791]], "relaxed_in": "r²SCAN", "starting_structure": "a calculated one from the Alexandria database"}, "values": {"net_doping_per_cm3": [1e+18, 1e+19, 1e+20, 1e+21], "seebeck_coefficient_microvolt_per_K": {"300 K": [-454, -260, -97, -23], "600 K": [-545, -348, -165, -46], "900 K": [-599, -402, -212, -66]}, "seebeck_coefficient_with_scattering_by_density_of_states_microvolt_per_K": {"300 K": [-403, -212, -64, -20], "600 K": [-492, -296, -118, -35], "900 K": [-545, -348, -161, -49]}, "seebeck_coefficient_by_axis_microvolt_per_K": {"a": {"300 K": [-455, -262, -99, -27], "600 K": [-550, -354, -171, -52], "900 K": [-608, -411, -222, -74]}, "c": {"300 K": [-449, -255, -90, 3], "600 K": [-532, -335, -148, -2], "900 K": [-573, -375, -182, -13]}}, "conductivity_over_relaxation_time_1e18_per_ohm_m_s": {"300 K": [0.038, 0.37, 3.6, 27], "600 K": [0.036, 0.36, 3.5, 27], "900 K": [0.034, 0.34, 3.3, 27]}, "conductivity_over_relaxation_time_by_axis_1e18_per_ohm_m_s": {"a": {"300 K": [0.04, 0.4, 3.9, 36], "600 K": [0.039, 0.39, 3.8, 35], "900 K": [0.038, 0.38, 3.8, 35]}, "c": {"300 K": [0.033, 0.33, 3.0, 11], "600 K": [0.03, 0.3, 2.7, 11], "900 K": [0.026, 0.26, 2.4, 10]}}, "fermi_level_above_the_conduction_band_bottom_eV": {"300 K": [-0.07, -0.01, 0.1, 0.42], "600 K": [-0.2, -0.08, 0.08, 0.41], "900 K": [-0.35, -0.17, 0.04, 0.41]}, "conductivity_mass_in_electron_masses": {"300 K": [0.75, 0.75, 0.78, 1.0], "600 K": [0.79, 0.79, 0.81, 1.0], "900 K": [0.83, 0.83, 0.85, 1.1]}, "seebeck_mass_in_electron_masses": {"300 K": [0.73, 0.74, 0.75, 0.78], "600 K": [0.75, 0.75, 0.76, 0.77], "900 K": [0.76, 0.76, 0.76, 0.76]}, "highest_power_factor_over_relaxation_time_1e10_W_per_m_K2_s": {"300 K": 3.5, "600 K": 9.7, "900 K": 17}, "doping_at_that_power_factor_per_cm3": {"300 K": 5e+19, "600 K": 2e+20, "900 K": 3e+20}, "seebeck_coefficient_at_that_power_factor_microvolt_per_K": {"300 K": -136, "600 K": -136, "900 K": -145}, "gap_of_these_bands_eV": 2.95}, "ground_state": {"method": "r²SCAN", "program": "dft", "energy_above_hull_meV_per_atom": 48, "magnetic_order": "none"}, "notes_on_the_results": {"notes": ["The bands are r²SCAN's, corrected by a fit to HSE06's own levels at 42 k-points. Near the edges the fit misses a point that is left out of it by about 1 meV, on average.", "The bands have a gap of 2.95 eV, against a gap of 1.92 eV in r²SCAN with spin–orbit coupling.", "Within 0.3 eV of their bottom, the conduction bands have minima at M (one valley). Valleys with a barrier of under 15 meV between them count as one.", "The remaining notes are on the crystal's structure and ground state.", "Another structure of this formula, one from the Materials Project in space group Pbam, lies 29 meV per atom below the crystal."]}, "run_times": {"this_property": ["r²SCAN+SOC single point with band energies, 2 runs (9 atoms, 64 k-points): 8 s (bands at 40 k-points) and 11 s (bands at 48 k-points) on 16 vCPUs (Intel Xeon).", "r²SCAN+SOC single point with band energies, 2 runs (9 atoms, 64 k-points): 16 s (bands at 3 k-points) and 19 s (bands at 12 k-points) on 4 vCPUs (Intel Xeon).", "Gaussian-process model of a hybrid's correction to the bands, 3 runs: 1 s each on 4 vCPUs (Intel Xeon), summing to 3 s.", "HSE06+SOC single point with band energies, 2 runs (9 atoms, 75 k-points, light settings): 91 s (bands at 18 k-points) and 99 s (bands at 12 k-points) on 16 vCPUs (Intel Xeon).", "BoltzTraP2, band interpolation and Boltzmann transport (9 atoms, 5 bands, 71 irreducible k-points): 4 s on 4 vCPUs (Intel Xeon).", "BoltzTraP2, band interpolation and search for valleys (9 atoms, 5 bands, 71 irreducible k-points): 2 s on 4 vCPUs (Intel Xeon).", "Together these used 59 vCPU-minutes."]}}